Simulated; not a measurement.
{"formula": "CsDyMo2O8", "space_group": "P2/c", "property": "lattice thermal conductivity", "of": {"temperature_K": 600}, "method": {"name": "the phonons' Boltzmann equation with three-phonon, four-phonon and isotope scattering, and wave-like tunnelling between branches, on forces from r²SCAN", "program": "Our DFT code, phono3py 4.13 and FourPhonon 1.3, with our own scripts for the force constants", "known_error": "In our test of r²SCAN near 300 K on 7 crystals with such strongly damped phonons, it was typically a factor of 1.4 from the measured value, and mostly too low."}, "notes": ["The crystal is taken as perfectly ordered, and any mixing of its elements on one kind of site, as in a solid solution, would usually lower the conductivity, and greatly if their masses differ widely.", "The conductivity is a mean over directions, for the perfect lattice as it is at 0 K, whether or not that survives to this temperature.", "The force constants were fitted to the forces in 70 randomly displaced supercells, with Born charges found by perturbation theory in our DFT code with r²SCAN.", "The strongest bonds set the cubic forces' share, which says little of a loosely held atom.", "The carriers' medians are weighted by the heat that each mode carries, and that of the free path needn't be the product of the other two. These medians follow whichever modes still carry the heat, so more scattering can raise them.", "The carriers' speed along a direction is only its part that way, and the figures that name no direction are of the mean.", "Branches are counted from the lowest at each wavevector.", "The phonons' mesh has 225 wavevectors, and a listed mode's share of the heat is that of all its equivalent wavevectors together. The modes nearest Γ also stand for the longer waves that the mesh misses, so their shares, and those of the lowest frequencies, depend on the mesh. The four-phonon rates are sampled at random, so the lifetime and share of a mode that is scattered mostly that way can be far off.", "Tunnelling between branches is in the conductivity, and is left out of the shares of the heat and of the medians.", "The 4f levels of Dy, which scatter phonons and hold heat in a real crystal, are left out.", "Wavevectors q are in the reciprocal axes of the conventional cell.", "Our tests of these vibrations against measurement had no crystal with a partly filled 4f shell in the core.", "The remaining notes are on the crystal's structure and ground state.", "Dy is calculated as trivalent, with its 4f electrons held in the core, so their moment and levels are left out. Its PAW file is pslibrary's, regenerated with an added f projector that was set by agreement with VASP.", "The gap in r²SCAN is usually too narrow, but the 4f levels that are left out, above all Pr's and Tb's, can really lie inside a wide gap, and make the real one narrower still."], "caution": "Some of these results are doubtful; see the notes after them.", "structure": {"cell": {"a": 9.664, "b": 5.029, "c": 7.977, "beta": 93.07}, "sites": [["Cs", "2e", 0, 0.062, 0.25], ["Dy", "2f", 0.5, 0.9987, 0.25], ["Mo", "4g", 0.3066, 0.479, 0.4871], ["O", "4g", 0.1423, 0.3879, 0.9741], ["O", "4g", 0.3162, 0.2596, 0.3132], ["O", "4g", 0.3161, 0.2635, 0.6639], ["O", "4g", 0.4343, 0.2494, 0.9958]], "relaxed_in": "r²SCAN", "starting_structure": "a calculated one from the Materials Project"}, "values": {"conductivity_W_per_m_K": 0.83, "conductivity_by_axis_W_per_m_K": {"a": 0.5, "b": 0.84, "c": 1.2}, "isotopically_pure_conductivity_W_per_m_K": 0.83, "conductivity_in_100_nm_grains_W_per_m_K": 0.82, "conductivity_by_axis_within_one_100_nm_grain_W_per_m_K": {"a": 0.49, "b": 0.82, "c": 1.1}, "frequency_below_which_heat_is_carried_in_100_nm_grains_cm-1": {"50%": 92, "90%": 806}, "percent_of_heat_by_the_lowest_three_branches_in_100_nm_grains": 33, "lattice_thermal_diffusivity_mm2_per_s": 0.35, "isochoric_heat_capacity_MJ_per_m3_K": 2.35, "heat_carriers": {"median_free_path_nm": 0.91, "median_speed_km_per_s": 1.6, "median_lifetime_ps": 0.59, "percent_of_heat_capacity_that_carries_half_the_heat": 7.5}, "heat_carriers_along_the_best_direction": {"median_speed_km_per_s": 1.4, "median_lifetime_ps": 0.45, "percent_of_heat_capacity_that_carries_half_the_heat": 5.2}, "heat_carriers_along_the_worst_direction": {"median_speed_km_per_s": 0.89, "median_lifetime_ps": 1.3, "percent_of_heat_capacity_that_carries_half_the_heat": 1.0}, "frequency_below_which_heat_is_carried_cm-1": {"50%": 86, "90%": 805}, "percent_of_heat_by_frequency_cm-1": {"0 to 100": 52, "100 to 200": 14, "200 to 300": 9, "300 to 400": 7, "400 to 500": 2, "500 to 600": 0, "600 to 700": 0, "700 to 800": 5, "800 to 900": 7, "over 900": 3}, "percent_of_heat_by_branch": {"1": 12, "2": 11, "3": 11, "4": 3, "5": 2, "6": 2, "7 to 72": 60}, "modes_that_carry_the_most_heat": [{"branch": 3, "at": "q = (0, 1/9, 0)", "equivalent_wavevectors": 2, "frequency_cm-1": 33, "speed_km_per_s": 4.0, "lifetime_ps": 3.6, "percent_of_heat": 2.5}, {"branch": 3, "at": "q = (0, 0, 1/5)", "equivalent_wavevectors": 2, "frequency_cm-1": 28, "speed_km_per_s": 3.3, "lifetime_ps": 3.0, "percent_of_heat": 1.7}, {"branch": 2, "at": "q = (0, 1/9, 1/5)", "equivalent_wavevectors": 4, "frequency_cm-1": 24, "speed_km_per_s": 1.9, "lifetime_ps": 3.7, "percent_of_heat": 1.1}, {"branch": 3, "at": "q = (1/5, 0, 0)", "equivalent_wavevectors": 2, "frequency_cm-1": 20, "speed_km_per_s": 2.8, "lifetime_ps": 3.1, "percent_of_heat": 1.0}, {"branch": 1, "at": "q = (0, 1/9, 1/5)", "equivalent_wavevectors": 4, "frequency_cm-1": 19, "speed_km_per_s": 2.0, "lifetime_ps": 3.0, "percent_of_heat": 1.0}, {"branch": 2, "at": "q = (1/5, 1/9, −1/5)", "equivalent_wavevectors": 4, "frequency_cm-1": 27, "speed_km_per_s": 1.9, "lifetime_ps": 3.0, "percent_of_heat": 0.8}, {"branch": 3, "at": "q = (1/5, 0, −1/5)", "equivalent_wavevectors": 2, "frequency_cm-1": 30, "speed_km_per_s": 2.6, "lifetime_ps": 2.7, "percent_of_heat": 0.8}, {"branch": 1, "at": "q = (0, 0, 1/5)", "equivalent_wavevectors": 2, "frequency_cm-1": 13, "speed_km_per_s": 2.0, "lifetime_ps": 3.7, "percent_of_heat": 0.8}], "heat_capacity_weighted_anharmonic_linewidth_percent_of_frequency": 7.7, "cubic_forces_at_classical_thermal_displacements_percent_of_harmonic": 20, "four_phonon_percent_of_heat_carrying_phonons_scattering": 26, "tunnelling_percent_of_conductivity": 53}, "ground_state": {"method": "r²SCAN", "program": "our DFT code", "energy_above_hull_meV_per_atom": 0, "magnetic_order_without_4f_moments": "none"}, "notes_on_the_results": {"notes": ["The conductivity would be 22% higher without four-phonon scattering, and 1% lower in the relaxation-time approximation.", "Our own correction for the longest sound waves, which phono3py's mesh samples poorly, gives 3% of the conductivity.", "The grains' walls are taken to scatter every phonon. The conductivity in grains includes 0.44 W/(m K) of tunnelling, which was calculated again with the walls' scattering added to the modes' widths. The values by axis within one grain include tunnelling.", "Tunnelling isn't calculated again for the mean values without four-phonon scattering and with one isotope of each element, but is held at 0.44 W/(m K).", "By the fitted force constants, the lowest optical mode at Γ is 37 cm⁻¹, moving the atoms mostly along b, with 96% of its kinetic energy on Cs; and the lowest mode of the waves that double the cell, at q = (1/2, 0, 0), is 16 cm⁻¹, with 30% of its kinetic energy on Mo, 26% on Dy, 25% on Cs and 20% on O. Under 40 cm⁻¹ the fit can be off by tens of cm⁻¹, and can hide a weak instability. A mode can be low because its atoms are heavy, so these shares needn't show which atom is held most loosely.", "At 600 K its phonons are strongly damped. Heat then also shifts their frequencies, which is left out, and can change the value by a third or more.", "In its harmonic spectrum, by frozen waves, a mode at Γ or on the zone's boundary is too soft, beside the calculation's noise, to be sure of its frequency or that it's real."]}, "run_times": {"this_property": ["Drawing of randomly displaced supercells: 2 s on 4 vCPUs (AMD EPYC).", "Our DFT code, r²SCAN single point, 74 runs: from 9 s (72 atoms, 3 k-points) to 35 s (120 atoms, 6 k-points) on 16 vCPUs (AMD EPYC), summing to 22 min.", "Our DFT code, r²SCAN DFPT permittivity and Born charges with their ground state (24 atoms, 32 k-points): 2.8 min on 16 vCPUs (AMD EPYC).", "phono3py and FourPhonon, phonon Boltzmann transport with three-phonon scattering and randomly sampled four-phonon processes, after a fit of force constants to given forces (24 atoms, 225 three-phonon q-points): 7.0 min on 16 vCPUs (AMD EPYC).", "Together these used 8.4 vCPU-hours."]}}